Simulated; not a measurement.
{"formula": "RhPdB", "space_group": "C2/m", "property": "electric field gradients and quadrupole couplings", "method": {"name": "r²SCAN", "program": "our DFT code", "known_error": "In our tests on 74 crystals, 83 quadrupole couplings of various elements lay typically 10% from the measured ones, and within 25% four times in five, though small ones can be far off."}, "notes": ["The gradients are for atoms at rest. Vzz is the tensor's principal value of largest size. A coupling is the size of eQVzz/h, for the isotope's tabulated quadrupole moment Q (Stone, IAEA, INDC(NDS)-0833, 2021).", "The gradient at Pd is what is left of large parts that cancel. In our repeats of gradients over 0.3 × 10²¹ V/m² that passed our other checks, our DFT code's and VASP's sizes differed by over a quarter at 3 of 36 sites of Pd and 12 of 55 of Pt."], "caution": "Some of these results are doubtful; see the notes after them.", "structure": {"cell": {"a": 8.978, "b": 2.867, "c": 6.722, "beta": 125.64}, "sites": [["Rh", "4i", 0.0694, 0, 0.367], ["Pd", "4i", 0.3185, 0, 0.8918], ["B", "4i", 0.3769, 0, 0.3555]], "relaxed_in": "r²SCAN", "starting_structure": "a calculated one from the Alexandria database"}, "values": {"sites": {"Rh": {"Vzz_1e21_V_per_m2": -1.61, "asymmetry": 0.17}, "Pd": {"Vzz_1e21_V_per_m2": -2.97, "asymmetry": 0.44, "isotope": "105Pd", "quadrupole_coupling_size_MHz": 47.4, "highest_NQR_line_MHz": 13.7}, "B": {"Vzz_1e21_V_per_m2": -0.32, "asymmetry": 0.32, "Vzz_axis": "along b", "isotope": "11B", "quadrupole_coupling_size_MHz": 0.315, "highest_NQR_line_MHz": 0.16}}}, "ground_state": {"method": "r²SCAN", "program": "our DFT code", "energy_above_hull_meV_per_atom": 101, "magnetic_order": "none"}, "notes_on_the_results": {"notes": ["By Löwdin's projections, B's p orbital along the axis of Vzz holds 0.82 electrons, and the two across it 0.82 each on average. These counts move charge from anions to cations, so they compare only between sites with like neighbours, and to about 0.03 electron. In our tests an imbalance of under 0.2 electron followed the gradient poorly.", "At Rh and Pd, a coarser mesh of k-points may change the gradient by up to a quarter, or by 0.04 × 10²¹ V/m² where it is small.", "The remaining notes are on the crystal's structure and ground state.", "The crystal lies 101 meV per atom above another structure of this formula, one built by analogy with a form of IrPdB, in space group Fdd2."]}, "run_times": {"this_property": ["Our DFT code, r²SCAN single point with electric field gradients, 2 runs (6 atoms): 16 s (2,700 k-points) and 20 s (5,577 k-points) on 16 vCPUs (Intel Xeon).", "Our DFT code, r²SCAN single point (6 atoms, 1,344 k-points): 49 s on 4 vCPUs (Intel Xeon).", "Together these used 13 vCPU-minutes."]}}